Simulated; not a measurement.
{"formula": "LaPd4Ga", "space_group": "Cmmm", "property": "relaxed structure and formation energy", "method": {"name": "r²SCAN", "program": "dft", "known_error": "On alloys and other crystals with few anions or none in our tests, it missed measured formation enthalpies by 0.05 eV per atom and volumes by 1.5% on average. Its competing phases and elements may have used any of our builds. Put on one zero, their energies agreed within 0.13 meV per atom in nine of ten, but about one magnetic run in fifty ended in another state."}, "notes": ["A learned potential took the relaxation's first steps, and DFT finished it. No distortion of lower symmetry was looked for, except any that an order of spins or orbitals brings, so the crystal may be unstable against one.", "The hull is built from a list of measured and predicted phases of these elements, in the same method. Most of those were relaxed by a learned potential and then loosely by DFT, which in a few left the potential's cell as it was.", "In our tests the cohesive energies of 22 transition metals missed by 0.4 eV per atom on average, and a compound carries its elements' errors in proportion.", "The states at the Fermi level are averaged over about 0.1 eV.", "A label such as Pd1 counts that element's sites, in the structure's order.", "The formation energy is relative to double hcp La, fcc Pd (ferromagnetic in r²SCAN, unlike the real metal; the moments lower that metal by about 10 meV per Pd atom) and α-Ga."], "values": {"formation_energy_eV_per_atom": -0.835, "energy_above_hull_meV_per_atom": 0, "cohesive_energy_eV_per_atom": 4.7, "band_gap_eV": 0.0, "states_at_fermi_level_per_eV_per_atom": 0.28, "unenhanced_sommerfeld_coefficient_mJ_per_K2_per_mol_of_atoms": 0.67, "density_g_per_cm3": 9.67, "volume_Å3_per_atom": 18.15, "magnetic_order": "none", "dimensions_of_bonding": 3, "is_polar": false, "nearest_neighbours_Å": {"Pd–Ga": 2.6, "La–Pd": 2.97}, "neighbours": {"La": "14 Pd (2 at 2.97, 4 at 3.13 and 8 at 3.42 Å) and 4 Ga at 3.58 Å", "Pd1": "2 Ga at 2.60 Å, 6 Pd (4 at 2.74 and 2 at 2.80 Å) and 4 La at 3.42 Å [distorted icosahedron]", "Pd2": "2 Ga at 2.63 Å, 7 Pd (4 at 2.74, 1 at 2.80 and 2 at 3.21 Å) and 3 La (1 at 2.97 and 2 at 3.13 Å)", "Ga": "8 Pd (4 at 2.60 and 4 at 2.63 Å) and 4 La at 3.58 Å [icosahedron]"}, "lowest_mixture_of_other_formulas": [{"formula": "La2Pd9Ga3", "space_group": "Cmcm", "share_of_atoms": 0.583, "formation_energy_eV_per_atom": -0.8, "structure_is_by_analogy": true}, {"formula": "La4Pd12Ga", "space_group": "Im-3m", "share_of_atoms": 0.354, "formation_energy_eV_per_atom": -0.866, "structure_is_by_analogy": true}, {"formula": "Pd2Ga", "space_group": "Pnma", "share_of_atoms": 0.062, "formation_energy_eV_per_atom": -0.645, "structure_is_from": "the Materials Project"}], "energy_above_that_mixture_meV_per_atom": -21}, "structure": {"cell": {"a": 5.608, "b": 8.75, "c": 4.44}, "sites": [["La", "2a", 0, 0, 0], ["Pd", "4f", 0.25, 0.25, 0.5], ["Pd", "4i", 0, 0.3398, 0], ["Ga", "2c", 0.5, 0, 0.5]], "relaxed_in": "r²SCAN", "before_relaxation": {"source": "a guess, made by putting other elements into another crystal's structure, and relaxing or resizing it with learned potentials", "space_group": "Cmmm", "cell": {"a": 5.604, "b": 8.722, "c": 4.477}, "sites": [["La", "2a", 0, 0, 0], ["Pd", "4f", 0.25, 0.25, 0.5], ["Pd", "4i", 0, 0.3397, 0], ["Ga", "2c", 0.5, 0, 0.5]]}}, "notes_on_the_results": {"notes": ["Learned potentials relaxed some other structures of this formula and put them higher, and DFT didn't calculate them. The nearest is in space group P-6m2, and is estimated to lie about 105 meV per atom higher.", "The relaxed crystal is itself among the listed phases, one built by analogy with a form of CeNi₄Ga.", "No lower state came from starting with parallel spins.", "Its electrons could fill whole bands, but these overlap the next by at least 1.15 eV."]}, "run_times": {"relaxation_and_ground_state": ["The learned potential PET-MAD, first guess at the structure, which DFT may not use (6 atoms): 12 s on 4 vCPUs (AMD EPYC).", "r²SCAN single point, 5 runs (6 atoms): from 8 s (288 k-points, light settings) to 16 s (768 k-points) on 4 vCPUs (AMD EPYC), summing to 60 s.", "r²SCAN relaxation (6 atoms, 360 k-points, 6 steps): 20 s on 4 vCPUs (AMD EPYC).", "r²SCAN single point with band energies (6 atoms, 420 k-points, bands at 332 k-points): 11 s on 16 vCPUs (AMD EPYC).", "Together these used 9.1 vCPU-minutes."]}}